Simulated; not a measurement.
{"formula": "CsPbCo2Br8", "space_group": "R-3", "property": "band gap", "method": {"name": "HSE06, without phonons or spin–orbit coupling", "program": "dft", "known_error": "In our tests on 44 magnetic insulators of 3d metals, HSE06 missed the measured gap, mostly an edge of absorption, by 0.7 eV on average, and was usually too wide."}, "notes": ["The least direct gap is taken within one spin.", "Spin–orbit coupling, which is left out, may narrow or close this gap.", "In our tests on 186 insulators with lead, it took 0.3 eV off the gap in the median, and up to 1.4.", "HSE06's band edges were sought on its k-mesh, at points where the ground state's bands lie at or near their edges, and where its own levels pointed to a narrower gap. So a place that symmetry doesn't fix is usually taken from those bands, and is only rough.", "HSE06 can hold up moments and open a false gap in a compound that is really a metal, as many with one d electron or a mixed valence are.", "HSE06 with spin–orbit coupling isn't set up here for magnets.", "Coordinates of k are in the reciprocal axes of the conventional cell.", "The remaining notes are on the crystal's structure and ground state.", "r²SCAN+U+rVV10 can choose the wrong magnetic order, or give one to a crystal that really has none."], "caution": "Some of these results are doubtful; see the notes after them.", "structure": {"cell": {"a": 6.788, "c": 29.12}, "sites": [["Cs", "3a", 0, 0, 0], ["Pb", "3b", 0, 0, 0.5], ["Co", "6c", 0, 0, 0.2504], ["Br", "6c", 0, 0, 0.3312], ["Br", "18f", -0.0157, 0.3416, 0.4425]], "relaxed_in": "r²SCAN+U+rVV10 (U = 2.3 eV on Co)", "starting_structure": "a calculated one from the Alexandria database"}, "values": {"band_gap_eV": 0.28, "gap_type": "between opposite spins", "valence_top_at": "zone-boundary point k = (0, 0.5, 1)", "conduction_bottom_at": "near k = (0.33, 0.33, 0)", "least_direct_gap_eV": 0.34, "least_direct_gap_at": "near k = (0.33, 0.33, 0)", "band_gap_with_spin_orbit_eV": null, "sizes_of_the_largest_moments_within_atomic_spheres_μB": {"Co": 2.55, "Pb": 0.13}}, "ground_state": {"method": "r²SCAN+U+rVV10", "program": "dft", "energy_above_hull_meV_per_atom": 85, "band_gap_eV": 0.0, "band_gap_with_spin_orbit_eV": 0.0, "magnetic_order": "ferromagnetic", "kind_of_order_is_decided_in_this_method": false}, "notes_on_the_results": {"notes": ["The valence top is in the minority spin, and the conduction bottom in the other.", "HSE06's run for the gap ends with other moments than the ground state's: the net moment per formula unit goes from 5.32 to 5.00 μB.", "The remaining notes are on the crystal's structure and ground state.", "The magnetic order is undecided, since the lowest states are too close to rank with confidence.", "The ground state's Fermi level lies about 0.2 eV below a gap of about 2.5 eV, with 1 hole between them for every 12 atoms.", "The crystal comes out as a metal with its U, which suits insulators: a U favours moments, and an order of charges or orbitals that would open a gap can be missed."]}, "run_times": {"this_property": ["HSE06 single point with band energies, 3 runs (12 atoms, 49 k-points, spin-polarised): from 1.9 min (bands at 5 k-points) to 2.6 min (bands at 17 k-points) on 16 vCPUs (Intel Xeon), summing to 7.0 min.", "HSE06 single point with band energies (12 atoms, 49 k-points, bands at 5 k-points, spin-polarised): 50 s on 32 vCPUs (Intel Xeon).", "PBEsol+U single point, 2 runs (12 atoms, 16 k-points, spin-polarised): 21 to 22 s each on 4 vCPUs (Intel Xeon).", "PBEsol+U search for the lowest filling of the orbitals (12 atoms, 16 k-points, spin-polarised, light settings): 85 s on 4 vCPUs (Intel Xeon).", "Together these used 2.5 vCPU-hours."]}}